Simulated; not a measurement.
{"conductor": "Au (fcc)", "space_group": "Fm-3m (225)", "shape": "a free-standing (111) film", "atoms_in_the_bare_cut's_repeat": "Au5", "cover_on_the_upper_face": "O", "nominal_thickness_nm_at_r²SCAN's_lattice": 1.19, "series": ["The (111) films of Au (fcc), with O on the upper face", "Covers on the 1.19 nm (111) film of Au (fcc)"], "about": "The ballistic conductance counts the channels that are open along the current, with the atoms at rest. It's the most that this perfect periodic structure could pass, with ideal contacts, and isn't a resistivity: a real line conducts far less once it's longer than a mean free path, and roughness can scatter its surface's states most.", "method": "Plane-wave PAW DFT in VASP, in r²SCAN, PBEsol, RPBE and PBEsol+SOC, at 450 eV, with the datasets O and Au, about 13 Å of vacuum and no dipole correction. The structure is r²SCAN's, and in PBEsol and RPBE it's scaled evenly to that method's own bulk volume, without being relaxed again. PBEsol+SOC adds spin–orbit coupling to PBEsol's converged potential, without further self-consistency. The self-consistent run, which gives the work function, has a Gaussian smearing of 0.06 eV, and k-points that span 96 Å or more. In its fixed potential we took the bands and their slopes at 1048 k-points in r²SCAN, on a mesh that is 3 times as fine near the Fermi level. Our own script then continued each level linearly across its cell of that mesh, found the chemical potential at 300 K, and averaged the number of open channels over the electrons' energies. The bulk's values are calculated likewise, along the same direction. The nominal thickness is that of a layer that holds the conductor's atoms at the bulk's mean volume for an atom. The adsorption energy is over the bare film and half of a molecule of O2, at 0 K and with no zero-point energy, so a negative one binds. 1 fΩ m² is 10⁻¹⁵ Ω m², and one quantum is 77.5 µS.", "structure_found_by": "It's a flat cut through the crystal. It keeps r²SCAN's bulk lattice along its plane, in the shortest repeat. PBEsol relaxed all its atoms, both as cut and from a shaken start with no symmetry. The shaken one ended no lower, to within 4 meV, so r²SCAN then relaxed the other. Longer repeats and other packings weren't searched, so it needn't be the lowest form, and a real film might reconstruct or break up. One O atom in each 2 of those repeats was then set on the upper face at 6 places in turn, and the whole film was shaken and relaxed in PBEsol. Those ended up to 0.15 eV apart, and r²SCAN relaxed the lowest, in any symmetry that it nearly had and that cost it no energy. It did the same for the next that was over 0.02 eV higher, and this is the lower of the two. Other coverages, other orders and starts beneath the face weren't tried. The cover has one atom in every 2 repeats of the bare film, or 6.8 per nm². It's perfectly ordered, so it changes the bands but scatters nothing. Its atoms lie 2.9 Å apart, in rows that are 5.1 Å apart and run at 60° to [10-1] and 30° to [1-21]. r²SCAN's relaxation has 0.1 eV of smearing, and k-points that span 40 Å or more. With those it also tried a start with parallel moments and one with mixed signs. No moment of 0.1 μB stayed that lowers the cell by 3 meV, so the final runs start with no spin.", "tests": "Our sums gave free electrons' exact conductance within 1% in one, two and three dimensions, but they can miscount at a node or a small gap, usually upwards, unless the mesh there is very fine. Several metals' bulk conductances are within about 1% of those that a second code, our DFT code, gave by another method, and CoSi's and CuAl2's within 3%. A finer mesh moved most tested bulks' by at most about 1%. In seven films, of Cu, Ru, Mo, NiAl, MoP, CoSi and NbAs, a cutoff of 600 eV, 5 Å more vacuum, denser k-points or a finer mesh for the bands moved r²SCAN's conductance by at most 1.1%, its excess energy by 0.4% and its work function by 0.03 eV (0.7%). ", "lab_check": "The conductance hasn't been checked against measurements. The work functions missed our check, on 24 clean faces of ten elements, in films of 1.5 nm or more, against Derry, Kern and Worth's recommended values (as arXiv:1902.07811 quotes them). On average r²SCAN's were 0.28 eV (5.9%) off, PBEsol's 0.20 eV (4.2%) and RPBE's 0.41 eV (8.7%), mostly too low, where our mark was 5%. Their changes between faces were 38 to 43% off, against a mark of 35%, though about 89% had the right sign.", "doubts": ["Some of these results are doubtful; see the notes after them."], "results": {"r²SCAN": {"ballistic_conductance_along": {"[10-1]": {"in_quanta_of_2e2_over_h_per_nm_of_width": 8.91, "per_area_of_the_cross_section_per_fOhm_m2": 0.58, "the_bulk's_per_fOhm_m2": 0.902, "over_the_bulk's": 0.642, "over_the_bare_film's": 0.62, "quanta_with_the_chemical_potential_shifted_by_eV": {"-0.2": 9.34, "-0.1": 9.12, "+0.1": 9.03, "+0.2": 8.75}, "conductivity_over_the_bulk's_if_all_states_had_one_lifetime": 0.497}, "[1-21]": {"in_quanta_of_2e2_over_h_per_nm_of_width": 9.55, "per_area_of_the_cross_section_per_fOhm_m2": 0.621, "the_bulk's_per_fOhm_m2": 0.865, "over_the_bulk's": 0.717, "over_the_bare_film's": 0.72, "quanta_with_the_chemical_potential_shifted_by_eV": {"-0.2": 9.97, "-0.1": 9.97, "+0.1": 9.39, "+0.2": 9.05}, "conductivity_over_the_bulk's_if_all_states_had_one_lifetime": 0.564}}, "density_of_states_at_the_chemical_potential_per_eV_and_atom_of_the_conductor": 0.321, "the_bulk's_density_of_states": 0.27, "mean_of_the_two_faces'_work_functions_eV": 5.65, "adsorption_energy_eV_per_atom": 0.21}, "PBEsol": {"lengths_scaled_by": 0.9891, "ballistic_conductance_along": {"[10-1]": {"in_quanta_of_2e2_over_h_per_nm_of_width": 9.08, "per_area_of_the_cross_section_per_fOhm_m2": 0.597, "the_bulk's_per_fOhm_m2": 0.918, "over_the_bulk's": 0.65, "over_the_bare_film's": 0.636, "quanta_with_the_chemical_potential_shifted_by_eV": {"-0.2": 9.13, "-0.1": 9.02, "+0.1": 8.68, "+0.2": 8.62}, "conductivity_over_the_bulk's_if_all_states_had_one_lifetime": 0.486}, "[1-21]": {"in_quanta_of_2e2_over_h_per_nm_of_width": 9.73, "per_area_of_the_cross_section_per_fOhm_m2": 0.64, "the_bulk's_per_fOhm_m2": 0.883, "over_the_bulk's": 0.724, "over_the_bare_film's": 0.738, "quanta_with_the_chemical_potential_shifted_by_eV": {"-0.2": 9.76, "-0.1": 9.66, "+0.1": 9.07, "+0.2": 9.02}, "conductivity_over_the_bulk's_if_all_states_had_one_lifetime": 0.56}}, "density_of_states_at_the_chemical_potential_per_eV_and_atom_of_the_conductor": 0.338, "the_bulk's_density_of_states": 0.284, "mean_of_the_two_faces'_work_functions_eV": 5.64, "adsorption_energy_eV_per_atom": 0.17}, "RPBE": {"lengths_scaled_by": 1.0173, "ballistic_conductance_along": {"[10-1]": {"in_quanta_of_2e2_over_h_per_nm_of_width": 8.78, "per_area_of_the_cross_section_per_fOhm_m2": 0.561, "the_bulk's_per_fOhm_m2": 0.873, "over_the_bulk's": 0.643, "over_the_bare_film's": 0.62, "quanta_with_the_chemical_potential_shifted_by_eV": {"-0.2": 9.26, "-0.1": 9.1, "+0.1": 8.85, "+0.2": 8.9}, "conductivity_over_the_bulk's_if_all_states_had_one_lifetime": 0.497}, "[1-21]": {"in_quanta_of_2e2_over_h_per_nm_of_width": 9.35, "per_area_of_the_cross_section_per_fOhm_m2": 0.597, "the_bulk's_per_fOhm_m2": 0.836, "over_the_bulk's": 0.715, "over_the_bare_film's": 0.713, "quanta_with_the_chemical_potential_shifted_by_eV": {"-0.2": 9.67, "-0.1": 9.8, "+0.1": 9.22, "+0.2": 9.34}, "conductivity_over_the_bulk's_if_all_states_had_one_lifetime": 0.554}}, "density_of_states_at_the_chemical_potential_per_eV_and_atom_of_the_conductor": 0.368, "the_bulk's_density_of_states": 0.295, "mean_of_the_two_faces'_work_functions_eV": 5.47, "adsorption_energy_eV_per_atom": 0.45}, "PBEsol+SOC": {"lengths_scaled_by": 0.9891, "ballistic_conductance_along": {"[10-1]": {"in_quanta_of_2e2_over_h_per_nm_of_width": 8.71, "per_area_of_the_cross_section_per_fOhm_m2": 0.573, "the_bulk's_per_fOhm_m2": 0.917, "over_the_bulk's": 0.625, "over_the_bare_film's": 0.604, "quanta_with_the_chemical_potential_shifted_by_eV": {"-0.2": 9.05, "-0.1": 8.79, "+0.1": 8.45, "+0.2": 8.49}, "conductivity_over_the_bulk's_if_all_states_had_one_lifetime": 0.464}, "[1-21]": {"in_quanta_of_2e2_over_h_per_nm_of_width": 9.64, "per_area_of_the_cross_section_per_fOhm_m2": 0.634, "the_bulk's_per_fOhm_m2": 0.884, "over_the_bulk's": 0.717, "over_the_bare_film's": 0.722, "quanta_with_the_chemical_potential_shifted_by_eV": {"-0.2": 9.73, "-0.1": 9.65, "+0.1": 9.14, "+0.2": 9.31}, "conductivity_over_the_bulk's_if_all_states_had_one_lifetime": 0.558}}, "density_of_states_at_the_chemical_potential_per_eV_and_atom_of_the_conductor": 0.317, "the_bulk's_density_of_states": 0.3}}, "agreement_on_the_conductance_per_area": {"[10-1]": {"range_across_methods_as_percent_of_their_mean": 6, "it_is": "below the bulk's in every method"}, "[1-21]": {"range_across_methods_as_percent_of_their_mean": 7, "it_is": "below the bulk's in every method"}}, "inside_the_film": {"about": "In r²SCAN. The shares of the conductance along [10-1] weigh each state by its projections on the atoms' spheres, which favour d orbitals.", "layers": 5, "spacings_of_the_top_layers_in_the_bulk_and_here_A": [[2.383, 2.648], [2.383, 2.389], [2.383, 2.368]], "the_cover": {"atoms_per_nm2": 6.8, "height_over_the_conductor's_highest_atom_A": 0.57, "bonds_within_1.25_times_its_shortest_A": {"Au": [2.03, 2.03, 2.2]}, "percent_of_the_conductance": 6.1}, "percent_of_the_conductance_by_layer_from_the_top": [["Au2", 13.7], ["Au2", 19.0], ["Au2", 20.7], ["Au2", 20.4], ["Au2", 20.2]]}, "structure_in_r²SCAN": {"repeat_A": [[4.3776, 2.5274, 0.0], [-1.4592, 2.5274, 0.0]], "currents'_directions": {"[10-1]": [1.0, 0.0, 0.0], "[1-21]": [0.0, -1.0, 0.0]}, "atoms_A": [["Au", 1.469, 0.847, 7.39], ["Au", -0.008, -0.005, 9.794], ["Au", 2.898, 1.672, 12.165], ["Au", 1.485, 0.857, 14.535], ["Au", 0.163, 0.094, 16.777], ["Au", 2.926, 3.373, 7.378], ["Au", 1.458, 2.526, 9.789], ["Au", 4.359, 4.201, 12.154], ["Au", 2.876, 3.344, 14.563], ["Au", 1.238, 2.399, 17.618], ["O", 3.08, 1.778, 18.188]]}, "notes_on_the_results": {"doubts": ["An atom moved by 0.7 Å from the bare film, so this has partly rebuilt itself, and may no longer have the named faces or the crystal's packing.", "In r²SCAN the cover is unstable to its molecules at this coverage."]}, "run_times": ["r²SCAN relaxation of a bulk crystal, in VASP, 2 runs (1 atoms): 11 to 29 s each on 16 vCPUs (AMD EPYC, Intel Xeon).", "r²SCAN bands of a bulk crystal, in VASP (1 atoms): 140 s on 16 vCPUs (AMD EPYC).", "PBEsol relaxation of a bulk crystal, in VASP, 2 runs (1 atoms): 5 to 12 s each on 16 vCPUs (AMD EPYC).", "PBEsol bands of a bulk crystal, in VASP (1 atoms): 50 s on 16 vCPUs (AMD EPYC).", "RPBE relaxation of a bulk crystal, in VASP, 2 runs (1 atoms): 8 to 11 s each on 16 vCPUs (AMD EPYC).", "RPBE bands of a bulk crystal, in VASP (1 atoms): 76 s on 16 vCPUs (Intel Xeon).", "PBEsol bands with spin–orbit coupling of a bulk crystal, in VASP (1 atoms): 169 s on 16 vCPUs (Intel Xeon).", "PBEsol relaxation of a film, in VASP, 10 runs (5 to 11 atoms): 44 to 1,633 s each on 16 vCPUs (AMD EPYC, Intel Xeon).", "r²SCAN relaxation of a film, in VASP, 3 runs (5 to 11 atoms): 159 to 3,140 s each on 16 vCPUs (AMD EPYC, Intel Xeon).", "r²SCAN single point of a film, in VASP, 7 runs (5 to 11 atoms): 107 to 561 s each on 16 vCPUs (AMD EPYC, Intel Xeon).", "r²SCAN bands of a film, in VASP, 2 runs (5 to 11 atoms): 1,692 to 5,913 s each on 16 vCPUs (AMD EPYC).", "r²SCAN single point of a bulk crystal, in VASP (1 atoms): 215 s on 16 vCPUs (AMD EPYC).", "PBEsol bands of a film, in VASP, 2 runs (5 to 11 atoms): 644 to 3,635 s each on 16 vCPUs (AMD EPYC).", "PBEsol single point of a bulk crystal, in VASP (1 atoms): 62 s on 16 vCPUs (AMD EPYC).", "RPBE bands of a film, in VASP, 2 runs (5 to 11 atoms): 905 to 3,697 s each on 16 vCPUs (AMD EPYC, Intel Xeon).", "RPBE single point of a bulk crystal, in VASP (1 atoms): 89 s on 16 vCPUs (AMD EPYC).", "PBEsol bands with spin–orbit coupling of a film, in VASP, 2 runs (5 to 11 atoms): 3,432 to 18,590 s each on 16 vCPUs (AMD EPYC, Intel Xeon).", "PBEsol relaxation of a film, in VASP, which ended unfinished, 2 runs (11 atoms): 1,946 to 2,499 s each on 16 vCPUs (AMD EPYC, Intel Xeon).", "r²SCAN relaxation of a molecule, in VASP, 2 runs (2 atoms): 24 to 63 s each on 16 vCPUs (AMD EPYC).", "r²SCAN single point of a molecule, in VASP (2 atoms): 34 s on 16 vCPUs (AMD EPYC).", "PBEsol single point of a film, in VASP (5 atoms): 221 s on 16 vCPUs (AMD EPYC).", "PBEsol relaxation of a molecule, in VASP, 2 runs (2 atoms): 14 to 30 s each on 16 vCPUs (AMD EPYC).", "PBEsol single point of a molecule, in VASP (2 atoms): 14 s on 16 vCPUs (AMD EPYC).", "RPBE single point of a film, in VASP (5 atoms): 107 s on 16 vCPUs (AMD EPYC).", "RPBE relaxation of a molecule, in VASP, 2 runs (2 atoms): 17 to 28 s each on 16 vCPUs (AMD EPYC).", "RPBE single point of a molecule, in VASP (2 atoms): 13 s on 16 vCPUs (AMD EPYC)."]}